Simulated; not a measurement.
{"material": "amorphous Si₅₈Mg₄₂ oxynitride with 26% N", "family": "silicate glasses and oxynitrides", "design": {"base": "Si", "second": "Mg", "second_percent": 42, "third": null, "third_percent": 0, "fourth": null, "fourth_percent": 0, "nitrogen": 26}, "nominal_atomic_percent": {"Mg": 17.51, "N": 15.16, "O": 43.14, "Si": 24.18}, "method": "One cell of this glass, which learned potentials quenched from the melt and DFT then relaxed. One cell's values scatter about the glass's. Springs kept the hot anions from pairing. So fast a quench leaves more disorder than a real glass has, and the composition may really crystallise or unmix. VASP then calculated the cells in r²SCAN+rVV10 at one k-point, without spin. A learned potential proposes how the ions follow a strain or a field, and directions in which it slides are pinned. That can leave one cell's modulus a fifth too high. The moduli are Voigt's averages, an upper bound. Neighbours are counted within 1.32 times the cation's usual distance to its three nearest anions, and their means are over the cations. The mean bond length averages each kind of bond's median. The formation energy is from the elements' crystals and molecules, with no correction. The electrons' responses are plain r²SCAN's. The spectrum is of independent electrons on a finer mesh, with the empty bands raised by HSE06's shift. Tauc's line is fitted where α is 30,000 to 200,000 per cm, and no gap is given where it ends well below the cells' lowest transitions. The index is at 633 nm, from ε∞ in a finite field, with that spectrum's dispersion.", "check_against_measurements": {"summary": "Against measurements on dense films and bulk glasses of oxides and oxynitrides, this method's mean error, and its root-mean-square error in a change, were: density 1% low and 5% (45 cases); Young's modulus 18% low and 21% (29 cases); index 1% high and 3% (34 cases); dielectric constant κ 3% low and 37% (76 cases); Tauc gap 13% low and 23% (31 cases, and 1 with no value). Over amorphous materials of all sorts, they were 1% high and 2% for 50 bond lengths, and 1% high and 13% for 53 coordination numbers. No formation energy or thermal conductivity was compared.", "properties": {"density": {"bar": "met", "least_change_taken_as_resolved": "12%"}, "Young's modulus": {"bar": "missed, with an error in a change of 21% (23% among films), against a bar of 11% and 64% for predicting no change", "least_change_taken_as_resolved": "26%"}, "refractive index": {"bar": "missed, with an error in a change of 4.1% among films, against a bar of 3.5% and 19% for predicting no change", "least_change_taken_as_resolved": "7%"}, "dielectric constant κ": {"bar": "missed, with an error in a change of 37% (45% among films), against a bar of 15% and 90% for predicting no change", "least_change_taken_as_resolved": "45%"}, "Tauc gap": {"bar": "missed, with an error in a change of 23%, against a bar of 9% and 39% for predicting no change", "least_change_taken_as_resolved": "26%"}, "mean bond length": {"bar": "missed, with an error in a change of 2.7% among films, against a bar of 2% and 22% for predicting no change", "least_change_taken_as_resolved": "4%"}, "mean coordination number": {"bar": "missed, with an error in a change of 13% (15% among films), against a bar of 10% and 69% for predicting no change", "least_change_taken_as_resolved": "17%"}}}, "atoms_in_the_cell": {"Mg": 18, "N": 16, "O": 44, "Si": 25}, "density_g_per_cm3": 2.789, "youngs_modulus_gpa": 126.461, "mean_coordination": 4.395, "mean_bond_length_angstrom": 1.857, "formation_energy_ev_per_atom": -2.433, "static_dielectric_constant": 8.776, "refractive_index": 1.698, "tauc_gap_ev": 4.931, "bulk_modulus_gpa": 92.848, "shear_modulus_gpa": 49.671, "electronic_dielectric_constant": 2.828, "hse06_gap_between_levels_at_gamma_ev": 3.93, "failures": [], "structure_from_the_learned_potential": {"cubic_cell_side_angstrom": 10.741, "positions_angstrom": {"Mg": [[9.16, 10.545, 9.152], [4.754, 3.818, 3.795], [9.688, 5.226, 2.077], [8.067, 4.695, 8.479], [1.495, 9.175, 4.735], [0.279, 5.705, 6.068], [2.085, 2.609, 1.215], [5.189, 8.781, 1.367], [7.414, 0.027, 0.975], [7.808, 5.957, 4.885], [6.456, 5.789, 1.213], [6.5, 3.723, 6.435], [0.372, 8.816, 10.678], [6.893, 3.32, 10.542], [9.157, 0.007, 3.976], [1.338, 5.414, 10.36], [0.212, 3.075, 3.945], [1.226, 0.689, 7.839]], "N": [[6.002, 1.252, 10.226], [5.547, 0.058, 1.79], [1.027, 7.01, 4.501], [2.081, 5.145, 6.936], [9.209, 9.328, 7.489], [4.197, 6.326, 6.487], [9.36, 6.934, 5.791], [7.459, 0.542, 7.97], [9.073, 6.966, 3.094], [0.303, 3.33, 6.167], [4.368, 3.516, 5.969], [4.421, 7.285, 0.308], [10.236, 1.653, 8.33], [0.632, 4.034, 9.035], [3.099, 0.866, 0.707], [5.343, 4.745, 10.481]], "O": [[1.647, 7.391, 10.74], [0.713, 4.794, 2.933], [10.208, 5.876, 0.253], [2.446, 2.423, 7.732], [9.314, 1.048, 5.916], [4.869, 5.038, 2.317], [6.777, 7.704, 1.643], [3.086, 8.999, 1.59], [9.044, 6.562, 8.456], [2.459, 10.594, 3.389], [8.12, 9.697, 2.601], [2.026, 2.4, 3.285], [9.179, 0.363, 0.305], [2.579, 6.652, 2.318], [2.716, 4.333, 0.708], [7.397, 3.863, 1.737], [10.344, 9.194, 4.283], [2.782, 8.011, 7.947], [0.788, 10.365, 1.255], [7.13, 1.647, 3.416], [3.29, 5.777, 9.142], [5.967, 8.366, 6.5], [8.805, 3.388, 9.911], [5.631, 6.893, 8.655], [2.967, 5.031, 4.31], [8.485, 3.515, 6.84], [9.287, 8.323, 10.399], [9.129, 3.731, 3.601], [1.003, 9.788, 9.058], [4.83, 1.28, 7.571], [10.133, 1.281, 2.758], [6.695, 4.101, 4.357], [4.526, 1.7, 3.729], [4.701, 2.714, 1.355], [5.492, 10.161, 4.395], [2.94, 1.191, 5.624], [7.703, 5.925, 10.428], [6.878, 7.85, 4.177], [0.254, 2.188, 0.353], [6.452, 3.159, 8.385], [0.422, 7.526, 7.58], [6.819, 5.728, 6.622], [7.738, 10.038, 5.361], [1.514, 9.857, 6.572]], "Si": [[9.064, 6.73, 10.178], [4.324, 4.288, 0.986], [2.989, 6.434, 7.704], [1.386, 8.825, 7.806], [6.22, 1.526, 8.525], [2.936, 1.319, 4.02], [10.38, 0.897, 1.227], [9.691, 2.435, 6.83], [4.762, 6.177, 9.846], [1.779, 5.89, 3.469], [5.718, 6.832, 7.046], [2.408, 10.461, 1.661], [9.509, 7.708, 7.311], [10.285, 2.849, 9.583], [7.849, 8.102, 2.761], [2.914, 7.458, 0.963], [8.372, 10.598, 6.781], [6.455, 9.079, 5.151], [3.451, 4.93, 5.869], [7.621, 3.309, 3.239], [4.79, 1.193, 0.68], [1.309, 3.684, 7.544], [5.764, 0.665, 3.342], [10.115, 7.57, 4.352], [3.752, 2.134, 6.733]]}}, "structure_relaxed_by_dft": {"cubic_cell_side_angstrom": 10.717, "positions_angstrom": {"Mg": [[9.156, 10.552, 9.114], [4.735, 3.805, 3.773], [9.666, 5.196, 2.074], [8.034, 4.677, 8.447], [1.498, 9.146, 4.729], [0.267, 5.666, 6.048], [2.072, 2.623, 1.231], [5.177, 8.755, 1.366], [7.393, 0.019, 0.962], [7.8, 5.922, 4.863], [6.456, 5.764, 1.225], [6.491, 3.707, 6.405], [0.343, 8.803, 10.664], [6.879, 3.321, 10.515], [9.146, 0.004, 3.966], [1.334, 5.412, 10.338], [0.212, 3.066, 3.937], [1.234, 0.691, 7.81]], "N": [[5.984, 1.262, 10.202], [5.527, 0.058, 1.785], [1.027, 6.98, 4.492], [2.073, 5.142, 6.912], [9.19, 9.303, 7.475], [4.186, 6.328, 6.455], [9.341, 6.912, 5.779], [7.452, 0.556, 7.94], [9.059, 6.942, 3.077], [0.318, 3.315, 6.15], [4.359, 3.515, 5.956], [4.398, 7.283, 0.288], [10.223, 1.653, 8.312], [0.63, 4.036, 9.019], [3.079, 0.877, 0.709], [5.323, 4.73, 10.456]], "O": [[1.622, 7.385, 10.712], [0.713, 4.768, 2.913], [10.179, 5.848, 0.258], [2.453, 2.427, 7.736], [9.312, 1.034, 5.894], [4.867, 5.045, 2.317], [6.768, 7.678, 1.624], [3.074, 8.985, 1.596], [9.017, 6.533, 8.439], [2.446, 10.569, 3.393], [8.103, 9.679, 2.591], [2.025, 2.399, 3.286], [9.157, 0.358, 0.299], [2.574, 6.636, 2.301], [2.705, 4.336, 0.714], [7.393, 3.85, 1.737], [10.327, 9.17, 4.265], [2.788, 8.014, 7.939], [0.774, 10.344, 1.26], [7.12, 1.636, 3.428], [3.273, 5.764, 9.114], [5.964, 8.351, 6.489], [8.782, 3.371, 9.887], [5.622, 6.873, 8.631], [2.971, 5.013, 4.285], [8.473, 3.504, 6.804], [9.239, 8.293, 10.392], [9.108, 3.732, 3.617], [0.984, 9.779, 9.052], [4.835, 1.278, 7.541], [10.102, 1.292, 2.757], [6.669, 4.089, 4.346], [4.518, 1.692, 3.734], [4.694, 2.715, 1.382], [5.471, 10.132, 4.39], [2.923, 1.189, 5.63], [7.673, 5.883, 10.402], [6.866, 7.825, 4.157], [0.252, 2.191, 0.359], [6.449, 3.17, 8.357], [0.424, 7.5, 7.597], [6.808, 5.709, 6.597], [7.73, 10.012, 5.334], [1.503, 9.834, 6.557]], "Si": [[9.03, 6.698, 10.157], [4.313, 4.284, 0.992], [2.981, 6.435, 7.678], [1.381, 8.81, 7.803], [6.214, 1.53, 8.505], [2.93, 1.313, 4.026], [10.351, 0.899, 1.227], [9.68, 2.422, 6.808], [4.747, 6.162, 9.82], [1.776, 5.87, 3.451], [5.709, 6.816, 7.024], [2.398, 10.444, 1.663], [9.488, 7.682, 7.297], [10.267, 2.85, 9.565], [7.839, 8.079, 2.742], [2.897, 7.453, 0.951], [8.358, 10.568, 6.756], [6.444, 9.053, 5.132], [3.44, 4.925, 5.85], [7.606, 3.291, 3.242], [4.77, 1.202, 0.68], [1.312, 3.683, 7.534], [5.753, 0.656, 3.334], [10.098, 7.544, 4.338], [3.749, 2.138, 6.726]]}}, "run_times": ["melt and quench on the learned potential PET-MAD-S 1.6, 6 runs (96 to 103 atoms): 4,322 to 7,892 s each on 4 vCPUs (AMD EPYC).", "r²SCAN+rVV10 relaxation in VASP, 6 runs (96 to 103 atoms): 173 to 426 s each on 16 vCPUs (AMD EPYC, Intel Xeon).", "r²SCAN response to a field in VASP, 4 runs (96 to 103 atoms): 540 to 1,153 s each on 16 vCPUs (AMD EPYC, Intel Xeon).", "r²SCAN+rVV10 force constants in VASP, 4 runs (96 to 103 atoms): 315 to 611 s each on 16 vCPUs (AMD EPYC, Intel Xeon).", "r²SCAN+rVV10 elastic constants in VASP, 6 runs (96 to 103 atoms): 496 to 952 s each on 16 vCPUs (AMD EPYC, Intel Xeon).", "HSE06 levels in VASP, 4 runs (96 to 103 atoms): 79 to 124 s each on 16 vCPUs (AMD EPYC, Intel Xeon).", "r²SCAN optical spectrum in VASP, 4 runs (96 to 103 atoms): 239 to 553 s each on 16 vCPUs (AMD EPYC, Intel Xeon)."]}